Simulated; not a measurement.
{"material": "amorphous La₀.₈Si₀.₂O₀.₉₇N₀.₄₂ on 4H-SiC", "family": "amorphous insulators on GaN and silicon carbide", "design": {"channel": "4H-SiC", "host": "La", "guest": "Si", "share": 0.2, "nitrogen": 0.3}, "what": "one cell of amorphous La₀.₈Si₀.₂O₀.₉₇N₀.₄₂", "formula": "La33N17O40Si8", "method": "Quenched from the melt with the learned potential PET-MAD, which also gave the vibrations, and relaxed with its cell in r²SCAN (our DFT code). The gap with vibrations is from one snapshot, so its difference from the gap at rest is noisy. A gap is at Γ. It passes over one filled level for every 20 anions, and up to as many empty ones that are spread over fewer than ten atoms. The optical permittivity is from r²SCAN in VASP.", "check_against_measurements": {"summary": "Barriers for holes were compared with 18 photoemission values from three groups, mostly of simple oxides on GaN. A change of insulator within one group's values was 0.63 eV off, against 1.03 eV for predicting no change, but among the metal oxides alone it was hardly better than predicting no change. Barriers for electrons failed the same check (1.6 eV off, no better than no change), and oxynitrides, the interface's own dipole and the other properties are unchecked.", "properties": {"barrier for holes": {"bar": "missed, with an error in a change of 0.63 eV, where 0.5 was allowed and predicting no change gives 1.03", "least_change_taken_as_resolved": "0.65 eV"}}, "failed": {"barrier for electrons": "an error in a change of 1.63 eV, against a bar of 0.50 and 1.60 for predicting no change"}}, "known_limit": "Against 12 measured cases on GaN and SiC, ten of this method's conduction edges were within about 0.8 eV, as often high as low. MgO's was about 3 eV too low, and that of an oxide of Al and Ti 1.5 eV too high. So a change in the barrier for electrons between insulators was no better than predicting none.", "caveats": ["By our own rule, a cell is partly crystallised if its cations' strongest Bragg peak is over half a perfect crystal's. Glassy ones have 0.15 to 0.4 of it, and some lie between.", "The hybrid's gaps of these glasses can miss those of real films by about 2 eV either way. Silica's is 9.9 eV against a measured 8.9 (Afanas'ev and Stesmans, 2000), and MgO's barriers on GaN are 2.3 eV for holes and 0.1 for electrons, against a measured 1.2 and 2.8 (Supardan and colleagues, 2019)."], "quench_ps": 14.1, "partly_crystallised": false, "density_g_cm3": 5.716, "optical_permittivity_zz": 4.644, "gap_ev": {"r2scan": 2.671, "hse06": 3.449, "dielectric_dependent_pbe0": 3.925, "dielectric_dependent_pbe0_with_vibrations": 3.586}, "cations": {"La": {"anions_around": 6.303, "median_bond_angstrom": 2.502}, "Si": {"anions_around": 4.0, "median_bond_angstrom": 1.688}}, "largest_force_left_ev_angstrom": 0.052, "structure_from_learned_potential": {"lattice_angstrom": [[11.838, 0.0, 0.0], [0.0, 11.838, 0.0], [0.0, 0.0, 11.838]], "sites_fractional": [["O", 0.5684, 0.9661, 0.3688], ["N", 0.9619, 0.491, 0.7289], ["O", 0.406, 0.6305, 0.079], ["N", 0.8995, 0.236, 0.8667], ["La", 0.1006, 0.3665, 0.1947], ["Si", 0.7556, 0.2698, 0.8725], ["O", 0.9016, 0.7727, 0.2826], ["La", 0.1367, 0.5841, 0.6739], ["La", 0.1967, 0.6597, 0.0057], ["O", 0.8572, 0.5389, 0.4747], ["O", 0.0495, 0.001, 0.0794], ["La", 0.9162, 0.7578, 0.4943], ["O", 0.3286, 0.8046, 0.423], ["O", 0.2497, 0.3816, 0.3895], ["O", 0.2939, 0.7488, 0.6469], ["La", 0.7887, 0.5679, 0.7164], ["Si", 0.1855, 0.3556, 0.5113], ["O", 0.0981, 0.5041, 0.0527], ["La", 0.7867, 0.3104, 0.2109], ["La", 0.3006, 0.0288, 0.3962], ["N", 0.1766, 0.1885, 0.089], ["O", 0.908, 0.3426, 0.3911], ["La", 0.832, 0.0002, 0.6734], ["N", 0.0268, 0.5319, 0.3076], ["La", 0.2865, 0.9905, 0.0309], ["La", 0.4517, 0.3517, 0.3989], ["La", 0.5817, 0.0897, 0.5143], ["N", 0.3588, 0.9573, 0.212], ["La", 0.8317, 0.0833, 0.0379], ["O", 0.2425, 0.0582, 0.8298], ["O", 0.6518, 0.3638, 0.3569], ["Si", 0.0788, 0.1108, 0.1652], ["Si", 0.2679, 0.3847, 0.7734], ["La", 0.9161, 0.7817, 0.8882], ["La", 0.9149, 0.6052, 0.1546], ["La", 0.0718, 0.8479, 0.2251], ["Si", 0.238, 0.7997, 0.5292], ["N", 0.6987, 0.3792, 0.7953], ["La", 0.4564, 0.7157, 0.8947], ["N", 0.3873, 0.3049, 0.8096], ["O", 0.731, 0.5262, 0.1841], ["La", 0.2066, 0.5902, 0.3619], ["La", 0.5325, 0.0586, 0.8263], ["La", 0.6641, 0.5751, 0.3631], ["La", 0.9913, 0.3072, 0.669], ["N", 0.297, 0.8239, 0.9237], ["O", 0.4612, 0.5475, 0.2815], ["O", 0.7324, 0.2991, 0.0108], ["O", 0.2195, 0.7203, 0.2106], ["O", 0.6956, 0.7528, 0.4354], ["O", 0.2791, 0.5148, 0.8258], ["N", 0.8757, 0.9598, 0.4684], ["N", 0.2768, 0.3956, 0.6223], ["O", 0.9872, 0.9621, 0.8166], ["N", 0.1412, 0.2171, 0.5269], ["La", 0.6691, 0.5036, 0.9966], ["La", 0.2829, 0.1681, 0.6695], ["O", 0.1228, 0.0462, 0.2853], ["O", 0.4983, 0.4246, 0.0844], ["La", 0.1842, 0.8762, 0.7655], ["O", 0.6004, 0.8663, 0.1572], ["N", 0.6307, 0.9726, 0.6713], ["N", 0.1235, 0.7169, 0.4985], ["O", 0.6987, 0.1386, 0.8661], ["Si", 0.968, 0.4683, 0.4222], ["Si", 0.6455, 0.8398, 0.0297], ["O", 0.7233, 0.0963, 0.1916], ["O", 0.0894, 0.7116, 0.8278], ["O", 0.2021, 0.9323, 0.5554], ["O", 0.8413, 0.5879, 0.9334], ["O", 0.8441, 0.1867, 0.5809], ["O", 0.6316, 0.5209, 0.5538], ["O", 0.0231, 0.7508, 0.0619], ["N", 0.8132, 0.7725, 0.6791], ["O", 0.5715, 0.6279, 0.7624], ["O", 0.2973, 0.4464, 0.1628], ["La", 0.9738, 0.1317, 0.4171], ["La", 0.0737, 0.139, 0.9003], ["O", 0.4403, 0.1212, 0.0118], ["N", 0.0743, 0.4483, 0.5185], ["Si", 0.4166, 0.5129, 0.1526], ["N", 0.9579, 0.1776, 0.2007], ["La", 0.9767, 0.4307, 0.9219], ["O", 0.633, 0.7058, 0.0058], ["La", 0.5245, 0.0736, 0.1942], ["La", 0.5135, 0.4343, 0.7056], ["La", 0.3474, 0.2943, 0.0053], ["La", 0.7395, 0.3493, 0.5303], ["N", 0.1481, 0.3109, 0.8139], ["O", 0.7735, 0.8897, 0.0135], ["O", 0.5496, 0.2895, 0.5623], ["O", 0.5571, 0.8971, 0.9378], ["La", 0.6208, 0.7801, 0.6189], ["O", 0.441, 0.1741, 0.3443], ["O", 0.9201, 0.4062, 0.1199], ["La", 0.7482, 0.9078, 0.3128], ["La", 0.4215, 0.7837, 0.2457], ["O", 0.4073, 0.0662, 0.5721]]}, "structure_after_r2scan": {"lattice_angstrom": [[11.652, 0.054, -0.088], [0.054, 12.177, -0.021], [-0.088, -0.021, 11.645]], "sites_fractional": [["O", 0.5696, 0.9594, 0.3962], ["N", 0.9049, 0.4706, 0.7198], ["O", 0.4337, 0.6166, 0.0779], ["N", 0.8813, 0.2162, 0.8762], ["La", 0.0908, 0.3704, 0.1942], ["Si", 0.7372, 0.2528, 0.8901], ["O", 0.9274, 0.7838, 0.2866], ["La", 0.1138, 0.5584, 0.6892], ["La", 0.2033, 0.6356, 0.0068], ["O", 0.8561, 0.5485, 0.4506], ["O", 0.0726, 0.0044, 0.0808], ["La", 0.9364, 0.755, 0.5002], ["O", 0.3624, 0.806, 0.4307], ["O", 0.2423, 0.3718, 0.3881], ["O", 0.3677, 0.7826, 0.6562], ["La", 0.7577, 0.5996, 0.7194], ["Si", 0.1757, 0.3497, 0.5124], ["O", 0.0735, 0.5018, 0.0431], ["La", 0.7751, 0.305, 0.1991], ["La", 0.3283, 0.0249, 0.3819], ["N", 0.1915, 0.1922, 0.0891], ["O", 0.9121, 0.3496, 0.3782], ["La", 0.8364, 0.9789, 0.6726], ["N", 0.0424, 0.5352, 0.3078], ["La", 0.308, 0.9829, 0.0116], ["La", 0.4514, 0.3418, 0.3675], ["La", 0.6088, 0.118, 0.5118], ["N", 0.3678, 0.9463, 0.2008], ["La", 0.8531, 0.0682, 0.05], ["O", 0.2307, 0.0392, 0.8204], ["O", 0.6605, 0.3806, 0.3418], ["Si", 0.0988, 0.1145, 0.1666], ["Si", 0.2546, 0.3629, 0.7719], ["La", 0.9147, 0.7772, 0.8957], ["La", 0.9157, 0.6162, 0.1647], ["La", 0.0994, 0.8491, 0.2167], ["Si", 0.2764, 0.8028, 0.5436], ["N", 0.6467, 0.2629, 0.774], ["La", 0.4575, 0.7377, 0.8441], ["N", 0.3709, 0.2785, 0.8106], ["O", 0.7147, 0.6016, 0.1902], ["La", 0.2216, 0.5843, 0.3772], ["La", 0.5371, 0.1076, 0.8264], ["La", 0.6552, 0.5835, 0.3715], ["La", 0.9658, 0.2948, 0.6707], ["N", 0.2955, 0.805, 0.9219], ["O", 0.4397, 0.5521, 0.2989], ["O", 0.7335, 0.363, 0.9764], ["O", 0.2372, 0.7113, 0.2193], ["O", 0.692, 0.7567, 0.4361], ["O", 0.2611, 0.4873, 0.8337], ["N", 0.8872, 0.9488, 0.4758], ["N", 0.2707, 0.3828, 0.6238], ["O", 0.9901, 0.9556, 0.8288], ["N", 0.1188, 0.2191, 0.5264], ["La", 0.6411, 0.5427, 0.011], ["La", 0.2669, 0.1467, 0.6556], ["O", 0.137, 0.0526, 0.2899], ["O", 0.4993, 0.4108, 0.1296], ["La", 0.1683, 0.8612, 0.7655], ["O", 0.6115, 0.8619, 0.154], ["N", 0.6288, 0.9872, 0.6629], ["N", 0.167, 0.7096, 0.5407], ["O", 0.6841, 0.1529, 0.9768], ["Si", 0.9689, 0.4719, 0.4137], ["Si", 0.6388, 0.857, 0.0158], ["O", 0.7457, 0.0845, 0.2219], ["O", 0.0872, 0.6928, 0.8293], ["O", 0.2287, 0.9303, 0.5615], ["O", 0.829, 0.5967, 0.9398], ["O", 0.8228, 0.1846, 0.5497], ["O", 0.6359, 0.5214, 0.5748], ["O", 0.035, 0.7475, 0.0652], ["N", 0.8514, 0.7744, 0.6847], ["O", 0.5616, 0.5604, 0.8199], ["O", 0.2846, 0.4653, 0.1539], ["La", 0.9679, 0.1307, 0.4081], ["La", 0.0743, 0.1385, 0.9016], ["O", 0.4395, 0.1339, 0.0136], ["N", 0.0668, 0.4472, 0.5217], ["Si", 0.4141, 0.5128, 0.1638], ["N", 0.9729, 0.1831, 0.1908], ["La", 0.9335, 0.4274, 0.9267], ["O", 0.6282, 0.7366, 0.9599], ["La", 0.5466, 0.0624, 0.1685], ["La", 0.5059, 0.4015, 0.7089], ["La", 0.3463, 0.2967, 0.0153], ["La", 0.7451, 0.3669, 0.5235], ["N", 0.1255, 0.3024, 0.8041], ["O", 0.771, 0.8989, 0.0018], ["O", 0.5478, 0.3063, 0.5325], ["O", 0.5384, 0.9319, 0.9525], ["La", 0.5564, 0.8448, 0.5543], ["O", 0.4644, 0.1671, 0.3126], ["O", 0.8969, 0.4194, 0.1387], ["La", 0.7592, 0.8981, 0.3178], ["La", 0.4324, 0.7757, 0.2309], ["O", 0.4167, 0.096, 0.553]]}, "run_times": ["r²SCAN and HSE06 on the channel's crystal in our DFT code (8 atoms): 8 s on 16 vCPUs (Intel Xeon).", "melt, quench and vibrations of the glass with PET-MAD, 6 runs (98 atoms): 1,778 to 2,466 s each on 4 vCPUs (AMD EPYC).", "r²SCAN relaxation of the glass in our DFT code, 6 runs (98 atoms): 191 to 949 s each on 16 vCPUs (AMD EPYC, Intel Xeon).", "levels of the glass in our DFT code, once with HSE06 and twice with dielectric-dependent PBE0, 6 runs (98 atoms): 305 to 619 s each on 16 vCPUs (AMD EPYC, Intel Xeon).", "melt and quench of the insulator on the channel with PET-MAD, 10 runs (274 atoms): 828 to 1,574 s each on 16 vCPUs (AMD EPYC).", "r²SCAN relaxation of the stack in our DFT code, 10 runs (370 atoms): 290 to 992 s each on 16 vCPUs (Intel Xeon)."]}